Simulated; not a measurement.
{"formula": "Fr2CuH3", "space_group": "C2/c", "property": "refractive index and optical absorption", "method": {"name": "r²SCAN by independent particles, moved to HSE06's gap, without excitons, local fields, phonons or spin–orbit coupling", "program": "dft", "known_error": "In our tests on 54 crystals with direct gaps over 1.2 eV, it missed the refractive index measured below the gap by 3% on average, while Abbe numbers were about a quarter too high, and absorption near the edge was often only half the measured."}, "notes": ["The onsets share the error of HSE06's gap. In our tests on 80 compounds of Cu or Ag, HSE06 missed the measured gap by 0.35 eV on average, and was usually too narrow.", "Coordinates of k are in the reciprocal axes of the conventional cell.", "The remaining notes are on the crystal's structure and ground state.", "Nearly all the compounds of Fr from which the hull is built are copies of like elements' compounds, so a missing competing phase is likelier than usual.", "The gap in r²SCAN is typically 20 to 30% too narrow, by our tests."], "structure": {"cell": {"a": 10.769, "b": 7.522, "c": 8.895, "beta": 121.28}, "sites": [["Fr", "8f", 0.1585, 0.1958, 0.1757], ["Cu", "4e", 0, 0.5901, 0.25], ["H", "4e", 0, 0.8052, 0.25], ["H", "8f", 0.1247, 0.4822, 0.4163]], "relaxed_in": "r²SCAN", "starting_structure": "a guess, made by putting other elements into another crystal's structure, with its cell estimated from like compounds, by learned potentials and a fit to DFT's volumes"}, "values": {"refractive_index_at_long_wavelengths": 1.91, "electronic_permittivity": 3.63, "refractive_index_at_589_nm": 2.03, "refractive_index_at_589_nm_by_polarisation": {"at 9° from a": 2.01, "nearly perpendicular to the ab plane": 2.04, "along b": 2.04}, "birefringence_at_long_wavelengths": 0.023, "birefringence_at_589_nm": 0.03, "abbe_number": null, "onset_of_direct_absorption_at_1_per_μm_eV": 2.58, "onset_above_band_gap_eV": 0.36, "onset_of_direct_absorption_at_10_per_μm_eV": 3.33, "direct_absorption_at_589_nm_per_μm": 0, "efficiency_of_an_ideal_solar_cell_0.5_μm_thick_by_direct_absorption_percent": 9.5}, "ground_state": {"method": "r²SCAN", "program": "dft", "energy_above_hull_meV_per_atom": 0, "magnetic_order": "none"}, "notes_on_the_results": {"notes": ["Every transition is moved up by 0.81 eV, which makes the least direct gap 2.49 eV, as in HSE06. The band gap in HSE06 is 2.22 eV, and without phonons nothing is absorbed between the two.", "The transition across r²SCAN's least direct gap, at the zone-boundary point k = (1, 0, 0), is forbidden or nearly so: its Kane energy 2|p|²/m is under 0.01 eV. The first transition at that point whose mean Kane energy is 1 eV or more lies 2.48 eV higher.", "Some polarisation reaches 1 per μm at 2.54 eV, and at 2.65 eV all of them do, a spread of 0.11 eV. The first polarisation lies along b and the last perpendicular to the bc plane, 90° apart.", "Up to 9 eV, the mean ε₂, smoothed by 0.1 eV, has peaks of 2.7 at 4.7 eV and 2.4 at 6.7 eV.", "The mean index rises by 0.1844 from 656 to 486 nm, for an Abbe number of 5.6, which doesn't count, since the crystal absorbs at or near those wavelengths.", "Sunlight (AM1.5G) offers 10.2 mA/cm² above the band gap of 2.22 eV, of which a film 500 nm thick on a mirror, with no reflection at its front, absorbs 5.4 by direct transitions. With only the radiative loss of a perfect absorber with that gap, a film's efficiency would be 9.5%."]}, "run_times": {"this_property": ["HSE06 single point with band energies (12 atoms, 48 k-points, bands at 4 k-points): 17 s on 32 vCPUs (Intel Xeon).", "r²SCAN single point with independent-particle optics, 2 runs (12 atoms, 60 k-points): 39 s (1 k-point for the optics, 22 empty bands) and 11 min (56 empty bands, k·p interpolation between the k-points) on 4 vCPUs (Intel Xeon).", "Together these used 56 vCPU-minutes."]}}